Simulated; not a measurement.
{"formula": "V4AuGeN2", "space_group": "P-6m2", "property": "Mössbauer parameters", "of": {"nucleus": "197Au"}, "method": {"name": "r²SCAN", "program": "dft", "known_error": "Those of linear gold(I) were 11 to 38% too small, and those of square-planar gold(III) up to 1.9 mm/s off, most of all where the measured one is near zero. These runs use the DFT code's usual PAW data, as the ground state did."}, "notes": ["The hyperfine field rests on the calculated magnetic order, leaves out its orbital and dipolar parts, which can be as large, and isn't given as a value. It has hardly been tested at this nucleus, and may be several times off.", "Spin–orbit coupling is left out, which can move the gradients at and beside Au. In our tests it moved some heavy elements' by next to nothing, and Bi's in Bi₂Se₃ by over half.", "The gradients are those of the magnetic state, whose order, uneven filling of the orbitals or slight distortion can give a site a gradient or an asymmetry that the structure's symmetry forbids.", "The line was fitted to shifts from −1.47 to +2.45 mm/s, so one outside that range may be further off.", "The remaining notes are on the crystal's structure and ground state.", "r²SCAN can give a metal moments that are too large, or that the real one lacks, and can choose the wrong order."], "values": {"sites": {"Au": {"isomer_shift_mm_per_s": null, "quadrupole_splitting_mm_per_s": -2.48, "Vzz_1e21_V_per_m2": -23.4, "asymmetry": 0, "Vzz_axis": "along c", "contact_hyperfine_field_T": null}}}, "structure": {"cell": {"a": 2.981, "c": 12.611}, "sites": [["V", "2g", 0, 0, 0.3399], ["V", "2h", "1/3", "2/3", 0.1761], ["Au", "1a", 0, 0, 0], ["Ge", "1d", "1/3", "2/3", 0.5], ["N", "2i", "2/3", "1/3", 0.2567]], "relaxed_in": "r²SCAN", "starting_structure": "a calculated one from the Open Quantum Materials Database"}, "ground_state": {"method": "r²SCAN", "program": "dft", "energy_above_hull_meV_per_atom": 77, "magnetic_order": "ferrimagnetic"}, "notes_on_the_results": {"notes": ["The parameters are for atoms at rest. Velocities are for the γ ray of 77.3 keV. The splitting has the sign of eQVzz, for the ground level's tabulated quadrupole moment Q of +547 mb (Stone, IAEA, INDC(NDS)-0833, 2021).", "At Au the isomer shift comes out as +2.84 mm/s.", "At Au the calculation gives a contact hyperfine field of size 6.2 T.", "By Löwdin's projections in the DFT code, Au's d orbitals hold 9.62 electrons, and dxy + dx²−y² − (dxz + dyz)/2 − dz² is +0.09, with z along the axis of Vzz. These counts move charge from anions to cations, so they compare only between sites with like neighbours, and to about 0.03 electron. A positive imbalance makes Vzz more positive, but uneven p orbitals, which aren't counted, often outweigh it.", "The isomer shift is against a source in Pt, from the density at the nucleus by a straight line that is fitted to the measured shifts of 12 sites. It misses those by nearly a fifth of their range, so the shift isn't given as a value."]}, "run_times": {"this_property": ["r²SCAN single point with electric field gradients (8 atoms, 5,103 k-points, spin-polarised): 2.9 min on 4 vCPUs (Intel Xeon).", "r²SCAN single point with electric field gradients on a coarser k-mesh as a check (8 atoms, 2,205 k-points, spin-polarised): 1.8 min on 4 vCPUs (Intel Xeon).", "r²SCAN single point (8 atoms, 1,156 k-points, spin-polarised): 2.1 min on 4 vCPUs (AMD EPYC).", "Together these used 27 vCPU-minutes."]}}